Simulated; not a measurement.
{"formula": "CaMg(HAsO4)2·2H2O", "space_group": "P-1", "property": "orbital make-up of the electronic states", "method": {"name": "r²SCAN+rVV10, with Löwdin's projections of the states", "program": "our DFT code", "known_error": "In our tests on 61 crystals, our DFT code and VASP agreed within 0.05 eV on a centre and 1 point on a share nine times in ten, but another choice of orbitals often changes a share by 10 to 60% of itself, and typically moves a centre by 0.1 eV, or by 0.3 for an early metal's d and 0.7 for a metal's p."}, "notes": ["Our DFT code projects the states on free atoms' orbitals, made orthogonal by Löwdin's method, and our own script averages over energy, so counts and shares are approximate.", "A shell's centre is the mean energy of the middle 80% of its filled states, over all its element's atoms, and its marks are the means around their 10% and 90% points. Its count includes its share of the bonds, so a formally empty shell has one too.", "What a shell has below the lowest energy that is counted, as in the 2s bands of N, O and F, is left out, so its count can be short.", "Energies are from the valence-band top, and states are counted down to −12 eV, or −17 for As 4s. A shell may have gaps between its marks, so its centre is a mean and needn't be a level. Weight in a distant band can pull a mark far out, and the centre too.", "The shares of the highest filled and the lowest empty state are means over any states that are degenerate with them. Those within 0.3 eV can differ, since a flatter band nearby can outweigh that state.", "The empty d shell of Ca is projected on for the shares, and not for the counts.", "The d shell of Ca is wide enough to take in part of the neighbours' states, so its weight in the filled states can be too high.", "The remaining notes are on the crystal's structure and ground state.", "The gap in r²SCAN+rVV10 is typically 20 to 30% too narrow, by our tests."], "caution": "Some of these results are doubtful; see the notes after them.", "structure": {"cell": {"a": 6.837, "b": 7.458, "c": 8.326, "alpha": 83.91, "beta": 82.8, "gamma": 82.06}, "sites": [["Ca", "2i", 0.133, 0.3924, 0.1701], ["Mg", "2i", 0.341, 0.6487, 0.4218], ["H", "2i", 0.149, 0.0995, 0.9435], ["H", "2i", 0.2166, 0.0117, 0.107], ["H", "2i", 0.2419, 0.9661, 0.6815], ["H", "2i", 0.2908, 0.0059, 0.3432], ["H", "2i", 0.4276, 0.718, 0.046], ["H", "2i", 0.499, 0.0828, 0.7333], ["As", "2i", 0.1642, 0.2701, 0.575], ["As", "2i", 0.3672, 0.6291, 0.8099], ["O", "2i", 0.0597, 0.6287, 0.3546], ["O", "2i", 0.135, 0.1157, 0.059], ["O", "2i", 0.162, 0.1864, 0.3975], ["O", "2i", 0.1805, 0.524, 0.9065], ["O", "2i", 0.2307, 0.0923, 0.7199], ["O", "2i", 0.3064, 0.7618, 0.6436], ["O", "2i", 0.3438, 0.405, 0.5663], ["O", "2i", 0.3622, 0.8955, 0.2921], ["O", "2i", 0.421, 0.516, 0.2112], ["O", "2i", 0.4258, 0.7825, 0.9368]], "relaxed_in": "r²SCAN+rVV10", "starting_structure": "a calculated one from the Open Quantum Materials Database"}, "values": {"filled_shells": {"H 1s": {"electrons_per_atom": 0.3, "centre_eV": -6.24, "lower_mark_eV": -7.9, "upper_mark_eV": -3.6}, "As 4s": {"electrons_per_atom": 0.5, "centre_eV": -8.21, "lower_mark_eV": -8.7, "upper_mark_eV": -6.0}, "As 4p": {"electrons_per_atom": 1.2, "centre_eV": -4.28, "lower_mark_eV": -6.2, "upper_mark_eV": -2.5}, "O 2p": {"electrons_per_atom": 5.1, "centre_eV": -2.29, "lower_mark_eV": -6.2, "upper_mark_eV": -0.4}}, "shares_within_0.3_eV_of_the_valence_band_top_percent": {"O 2p": 98, "Ca 3d": 1, "the rest": 1}, "shares_within_0.3_eV_of_the_conduction_band_bottom_percent": {"As 4s": 18, "O 2p": 16, "H 1s": 12, "the rest": 52}, "shares_of_the_highest_filled_state_percent": {"O 2p": 98, "Ca 3d": 1, "the rest": 1}, "shares_of_the_lowest_empty_state_percent": {"As 4s": 17, "O 2p": 14, "H 1s": 13, "the rest": 56}}, "ground_state": {"method": "r²SCAN+rVV10", "program": "our DFT code", "energy_above_hull_meV_per_atom": 14, "magnetic_order": "none"}, "notes_on_the_results": {"notes": ["The rest of the states lies in shells that aren't named, such as most elements' outer s, or in no orbital, as between the atoms. At the conduction-band bottom it is so large that the named shells are a poor description. Most metals' empty p shells aren't projected on, so their neighbours' counts and shares take in part of that weight."]}, "run_times": {"this_property": ["Our DFT code, r²SCAN+rVV10 single point with density of states, 2 runs (40 atoms, 48 k-points, 504-point k-mesh for the density of states): 59 s to 3.4 min each on 16 vCPUs.", "Of these, the runs added for the analysis of the shells (methods run: r²SCAN+rVV10) used 16 vCPU-minutes.", "Of these, the runs added for the analysis of the band edges (methods run: r²SCAN+rVV10) used 54 vCPU-minutes.", "A calculation may also rest on runs that weren't added for it."]}}